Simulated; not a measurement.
{"series": "On MnCl₂(10-14), one Mn atom takes one NH₂ after another", "what_changes": "their number", "about": "These values are gathered from the members' own records, and the series may have further members that aren't given here. A pair of members is compared in the methods that have both. The methods disagree on it if two put it in opposite orders, each by more than any stated margin, and it's otherwise too close to tell if one is within that margin. Signs are counted likewise. A percentage is null where the mean size is within the margin. Agreement between methods doesn't show that they're right.", "quantities": [{"quantity": "the energy to take up the last ligand from its acid, in eV", "methods_and_checks": ["A model of a step in thermal atomic layer etching. Materials and reagents are varied systematically, so this pair needn't be a known or workable etch. Each value is the energy of its equation's right side less the left, so a large positive one is a very unfavourable step. What isn't in square brackets is a gas. Each gas is the one written molecule, though some would condense or form dimers, as those of Al and Ga do strongly. Plane-wave PAW DFT, with no zero-point terms. Learned potentials proposed the structures, r²SCAN+rVV10 converged them, and any other method is a single point on those. RPBE has no dispersion term, so can put a state that dispersion binds, as it does a large adsorbed molecule, far too high. This sort missed our check against the temperatures at which chlorosilanes and TiCl₄ begin to etch fluoride powders, which tests only an order. Over 17 cases, the energy of an atom's whole removal from one flat face in r²SCAN+rVV10 put 28 of 38 like pairs (74%) in the measured order, where the mark was 75% and chance gives 50%. Those cases rest on seven slabs, and no other ligand or sort of surface was tested. With two or more ligands on the atom, one search alone can miss a far lower form. "], "members": [{"member": "1", "note": "[surface] + NH₃ → [Mn with 1 NH₂] + HCl.", "r²SCAN+rVV10": 0.98, "HSE06-D3(BJ)": 1.0, "rev-vdW-DF2": 0.89, "RPBE": 0.89, "ωB97M-V": 0.97}, {"member": "2", "note": "[Mn with 1 NH₂] + NH₃ → [Mn with 2 NH₂] + HCl.", "r²SCAN+rVV10": 1.06, "HSE06-D3(BJ)": 1.08, "rev-vdW-DF2": 0.96, "RPBE": 0.96, "ωB97M-V": 1.05}], "agreement": {"margin": 0.03, "all methods but RPBE": {"on_each_member's_sign": {"agree": 2, "disagree": 0}, "on_each_pair's_order": {"agree": 1, "disagree": 0}}, "all methods": {"on_each_member's_sign": {"agree": 2, "disagree": 0}, "on_each_pair's_order": {"agree": 1, "disagree": 0}}, "HSE06-D3(BJ) against r²SCAN+rVV10": {"on_each_member's_sign": {"agree": 2, "disagree": 0}, "on_each_pair's_order": {"agree": 1, "disagree": 0}, "mean_difference": 0.02, "mean_absolute_difference_as_percent_of_the_mean_size": 2.0, "mean_absolute_difference_in_changes_between_members_as_percent_of_their_mean_size": 0.0}, "rev-vdW-DF2 against r²SCAN+rVV10": {"on_each_member's_sign": {"agree": 2, "disagree": 0}, "on_each_pair's_order": {"agree": 1, "disagree": 0}, "mean_difference": -0.095, "mean_absolute_difference_as_percent_of_the_mean_size": 9.3, "mean_absolute_difference_in_changes_between_members_as_percent_of_their_mean_size": 12.5}, "ωB97M-V against r²SCAN+rVV10": {"on_each_member's_sign": {"agree": 2, "disagree": 0}, "on_each_pair's_order": {"agree": 1, "disagree": 0}, "mean_difference": -0.01, "mean_absolute_difference_as_percent_of_the_mean_size": 1.0, "mean_absolute_difference_in_changes_between_members_as_percent_of_their_mean_size": 0.0}, "RPBE against r²SCAN+rVV10": {"on_each_member's_sign": {"agree": 2, "disagree": 0}, "on_each_pair's_order": {"agree": 1, "disagree": 0}, "mean_difference": -0.095, "mean_absolute_difference_as_percent_of_the_mean_size": 9.3, "mean_absolute_difference_in_changes_between_members_as_percent_of_their_mean_size": 12.5}}}, {"quantity": "the energy for the atom to leave with its ligands, in eV", "methods_and_checks": ["A model of a step in thermal atomic layer etching. Materials and reagents are varied systematically, so this pair needn't be a known or workable etch. Each value is the energy of its equation's right side less the left, so a large positive one is a very unfavourable step. What isn't in square brackets is a gas. Each gas is the one written molecule, though some would condense or form dimers, as those of Al and Ga do strongly. Plane-wave PAW DFT, with no zero-point terms. Learned potentials proposed the structures, r²SCAN+rVV10 converged them, and any other method is a single point on those. RPBE has no dispersion term, so can put a state that dispersion binds, as it does a large adsorbed molecule, far too high. This sort missed our check against the temperatures at which chlorosilanes and TiCl₄ begin to etch fluoride powders, which tests only an order. Over 17 cases, the energy of an atom's whole removal from one flat face in r²SCAN+rVV10 put 28 of 38 like pairs (74%) in the measured order, where the mark was 75% and chance gives 50%. Those cases rest on seven slabs, and no other ligand or sort of surface was tested. With two or more ligands on the atom, one search alone can miss a far lower form. "], "members": [{"member": "1", "note": "[Mn with 1 NH₂] → [vacancy] + MnCl(NH₂).", "r²SCAN+rVV10": 3.16, "HSE06-D3(BJ)": 3.36, "rev-vdW-DF2": 2.63, "RPBE": 1.44, "ωB97M-V": 3.46}, {"member": "2", "note": "[Mn with 2 NH₂] → [vacancy] + Mn(NH₂)₂.", "r²SCAN+rVV10": 3.51, "HSE06-D3(BJ)": 3.72, "rev-vdW-DF2": 2.94, "RPBE": 1.81, "ωB97M-V": 3.84}], "agreement": {"margin": 0.03, "all methods but RPBE": {"on_each_member's_sign": {"agree": 2, "disagree": 0}, "on_each_pair's_order": {"agree": 1, "disagree": 0}}, "all methods": {"on_each_member's_sign": {"agree": 2, "disagree": 0}, "on_each_pair's_order": {"agree": 1, "disagree": 0}}, "HSE06-D3(BJ) against r²SCAN+rVV10": {"on_each_member's_sign": {"agree": 2, "disagree": 0}, "on_each_pair's_order": {"agree": 1, "disagree": 0}, "mean_difference": 0.205, "mean_absolute_difference_as_percent_of_the_mean_size": 6.1, "mean_absolute_difference_in_changes_between_members_as_percent_of_their_mean_size": 2.9}, "rev-vdW-DF2 against r²SCAN+rVV10": {"on_each_member's_sign": {"agree": 2, "disagree": 0}, "on_each_pair's_order": {"agree": 1, "disagree": 0}, "mean_difference": -0.55, "mean_absolute_difference_as_percent_of_the_mean_size": 16.5, "mean_absolute_difference_in_changes_between_members_as_percent_of_their_mean_size": 11.4}, "ωB97M-V against r²SCAN+rVV10": {"on_each_member's_sign": {"agree": 2, "disagree": 0}, "on_each_pair's_order": {"agree": 1, "disagree": 0}, "mean_difference": 0.315, "mean_absolute_difference_as_percent_of_the_mean_size": 9.4, "mean_absolute_difference_in_changes_between_members_as_percent_of_their_mean_size": 8.6}, "RPBE against r²SCAN+rVV10": {"on_each_member's_sign": {"agree": 2, "disagree": 0}, "on_each_pair's_order": {"agree": 1, "disagree": 0}, "mean_difference": -1.71, "mean_absolute_difference_as_percent_of_the_mean_size": 51.3, "mean_absolute_difference_in_changes_between_members_as_percent_of_their_mean_size": 5.7}}}, {"quantity": "the energy of the whole removal from this site, in eV", "methods_and_checks": ["A model of a step in thermal atomic layer etching. Materials and reagents are varied systematically, so this pair needn't be a known or workable etch. Each value is the energy of its equation's right side less the left, so a large positive one is a very unfavourable step. What isn't in square brackets is a gas. Each gas is the one written molecule, though some would condense or form dimers, as those of Al and Ga do strongly. Plane-wave PAW DFT, with no zero-point terms. Learned potentials proposed the structures, r²SCAN+rVV10 converged them, and any other method is a single point on those. RPBE has no dispersion term, so can put a state that dispersion binds, as it does a large adsorbed molecule, far too high. This sort missed our check against the temperatures at which chlorosilanes and TiCl₄ begin to etch fluoride powders, which tests only an order. Over 17 cases, the energy of an atom's whole removal from one flat face in r²SCAN+rVV10 put 28 of 38 like pairs (74%) in the measured order, where the mark was 75% and chance gives 50%. Those cases rest on seven slabs, and no other ligand or sort of surface was tested. With two or more ligands on the atom, one search alone can miss a far lower form. "], "members": [{"member": "1", "note": "[surface] + NH₃ → [vacancy] + MnCl(NH₂) + HCl.", "r²SCAN+rVV10": 4.14, "HSE06-D3(BJ)": 4.36, "rev-vdW-DF2": 3.52, "RPBE": 2.33, "ωB97M-V": 4.43}, {"member": "2", "note": "[surface] + 2 NH₃ → [vacancy] + Mn(NH₂)₂ + 2 HCl.", "r²SCAN+rVV10": 5.55, "HSE06-D3(BJ)": 5.8, "rev-vdW-DF2": 4.79, "RPBE": 3.66, "ωB97M-V": 5.86}], "agreement": {"margin": 0.03, "all methods but RPBE": {"on_each_member's_sign": {"agree": 2, "disagree": 0}, "on_each_pair's_order": {"agree": 1, "disagree": 0}}, "all methods": {"on_each_member's_sign": {"agree": 2, "disagree": 0}, "on_each_pair's_order": {"agree": 1, "disagree": 0}}, "HSE06-D3(BJ) against r²SCAN+rVV10": {"on_each_member's_sign": {"agree": 2, "disagree": 0}, "on_each_pair's_order": {"agree": 1, "disagree": 0}, "mean_difference": 0.235, "mean_absolute_difference_as_percent_of_the_mean_size": 4.9, "mean_absolute_difference_in_changes_between_members_as_percent_of_their_mean_size": 2.1}, "rev-vdW-DF2 against r²SCAN+rVV10": {"on_each_member's_sign": {"agree": 2, "disagree": 0}, "on_each_pair's_order": {"agree": 1, "disagree": 0}, "mean_difference": -0.69, "mean_absolute_difference_as_percent_of_the_mean_size": 14.2, "mean_absolute_difference_in_changes_between_members_as_percent_of_their_mean_size": 9.9}, "ωB97M-V against r²SCAN+rVV10": {"on_each_member's_sign": {"agree": 2, "disagree": 0}, "on_each_pair's_order": {"agree": 1, "disagree": 0}, "mean_difference": 0.3, "mean_absolute_difference_as_percent_of_the_mean_size": 6.2, "mean_absolute_difference_in_changes_between_members_as_percent_of_their_mean_size": 1.4}, "RPBE against r²SCAN+rVV10": {"on_each_member's_sign": {"agree": 2, "disagree": 0}, "on_each_pair's_order": {"agree": 1, "disagree": 0}, "mean_difference": -1.85, "mean_absolute_difference_as_percent_of_the_mean_size": 38.2, "mean_absolute_difference_in_changes_between_members_as_percent_of_their_mean_size": 5.7}}}, {"quantity": "the energy of the whole removal from the bulk crystal, in eV", "methods_and_checks": ["A model of a step in thermal atomic layer etching. Materials and reagents are varied systematically, so this pair needn't be a known or workable etch. Each value is the energy of its equation's right side less the left, so a large positive one is a very unfavourable step. What isn't in square brackets is a gas. Each gas is the one written molecule, though some would condense or form dimers, as those of Al and Ga do strongly. Plane-wave PAW DFT, with no zero-point terms. Learned potentials proposed the structures, r²SCAN+rVV10 converged them, and any other method is a single point on those. RPBE has no dispersion term, so can put a state that dispersion binds, as it does a large adsorbed molecule, far too high. This sort missed our check against the temperatures at which chlorosilanes and TiCl₄ begin to etch fluoride powders, which tests only an order. Over 17 cases, the energy of an atom's whole removal from one flat face in r²SCAN+rVV10 put 28 of 38 like pairs (74%) in the measured order, where the mark was 75% and chance gives 50%. Those cases rest on seven slabs, and no other ligand or sort of surface was tested. With two or more ligands on the atom, one search alone can miss a far lower form. "], "members": [{"member": "1", "note": "[Mn's share of the crystal] + NH₃ → MnCl(NH₂) + HCl.", "r²SCAN+rVV10": 3.62, "HSE06-D3(BJ)": 3.76, "rev-vdW-DF2": 3.1, "RPBE": 2.12, "ωB97M-V": 3.81}, {"member": "2", "note": "[Mn's share of the crystal] + 2 NH₃ → Mn(NH₂)₂ + 2 HCl.", "r²SCAN+rVV10": 5.03, "HSE06-D3(BJ)": 5.2, "rev-vdW-DF2": 4.38, "RPBE": 3.45, "ωB97M-V": 5.24}], "agreement": {"margin": 0.03, "all methods but RPBE": {"on_each_member's_sign": {"agree": 2, "disagree": 0}, "on_each_pair's_order": {"agree": 1, "disagree": 0}}, "all methods": {"on_each_member's_sign": {"agree": 2, "disagree": 0}, "on_each_pair's_order": {"agree": 1, "disagree": 0}}, "HSE06-D3(BJ) against r²SCAN+rVV10": {"on_each_member's_sign": {"agree": 2, "disagree": 0}, "on_each_pair's_order": {"agree": 1, "disagree": 0}, "mean_difference": 0.155, "mean_absolute_difference_as_percent_of_the_mean_size": 3.6, "mean_absolute_difference_in_changes_between_members_as_percent_of_their_mean_size": 2.1}, "rev-vdW-DF2 against r²SCAN+rVV10": {"on_each_member's_sign": {"agree": 2, "disagree": 0}, "on_each_pair's_order": {"agree": 1, "disagree": 0}, "mean_difference": -0.585, "mean_absolute_difference_as_percent_of_the_mean_size": 13.5, "mean_absolute_difference_in_changes_between_members_as_percent_of_their_mean_size": 9.2}, "ωB97M-V against r²SCAN+rVV10": {"on_each_member's_sign": {"agree": 2, "disagree": 0}, "on_each_pair's_order": {"agree": 1, "disagree": 0}, "mean_difference": 0.2, "mean_absolute_difference_as_percent_of_the_mean_size": 4.6, "mean_absolute_difference_in_changes_between_members_as_percent_of_their_mean_size": 1.4}, "RPBE against r²SCAN+rVV10": {"on_each_member's_sign": {"agree": 2, "disagree": 0}, "on_each_pair's_order": {"agree": 1, "disagree": 0}, "mean_difference": -1.54, "mean_absolute_difference_as_percent_of_the_mean_size": 35.6, "mean_absolute_difference_in_changes_between_members_as_percent_of_their_mean_size": 5.7}}}]}